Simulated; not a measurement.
{"formula": "MgSc2F8", "space_group": "C2/m", "property": "large polarons", "method": {"name": "r²SCAN, by Fröhlich's model and Feynman's solution of it, from the band masses, the Born charges and the vibrations at Γ", "program": "dft", "known_error": "In our tests on six simple semiconductors and halides, the electrons' coupling lay within 20% of the value that follows from measurements in five (listed by Devreese, arXiv:cond-mat/0004497) and was half of it in CuCl (whose measured phonon we took from memory), and holes, edges of d or f bands and compounds of Pb, Bi or Po weren't tested."}, "notes": ["Masses are in electron masses, at the polar phonons' energy from each band edge, and α is the Fröhlich coupling. The model leaves out short-range forces, which can trap a carrier whatever its α.", "Here k is in the reciprocal vectors of the cell that is given.", "The remaining notes are on the crystal's structure and ground state.", "The gap of a halide in r²SCAN is typically 25 to 35% too narrow, by our tests."], "structure": {"cell": {"a": 8.564, "b": 6.492, "c": 4.845, "beta": 105.91}, "sites": [["Mg", "2a", 0, 0, 0], ["Sc", "4i", 0.3207, 0, 0.5758], ["F", "4i", 0.1513, 0, 0.776], ["F", "4i", 0.4321, 0, 0.2431], ["F", "8j", 0.146, 0.1954, 0.2801]], "relaxed_in": "r²SCAN", "starting_structure": "a calculated one from the Alexandria database"}, "values": {"electron_frohlich_coupling": 10.7, "electron_polaron_binding_meV": null, "electron_polaron_mass_m_e": null, "hole_frohlich_coupling": 8.21, "hole_polaron_binding_meV": null, "hole_polaron_mass_m_e": null, "mean_longitudinal_polar_phonon_meV": 66}, "ground_state": {"method": "r²SCAN", "program": "dft", "energy_above_hull_meV_per_atom": 30, "magnetic_order": "none"}, "notes_on_the_results": {"notes": ["ε∞ is 2.35 and ε₀ is 7.79, and 1/ε∞ − 1/ε₀, as a mean over directions, is 0.296. The longitudinal polar modes that screen most lie between 39 and 88 meV.", "Electrons, at the zone-boundary point k = (1, 0, −0.5): the conductivity mass is 6.1, and α uses ⟨√m⟩² = 6.2. Summed over the polar modes, α is 10.69, and with a mean phonon of 66 meV the length √(ħ/2mω) is 3.0 Å. The polaron is bound by 996 meV, and its mass is 1100. The polaron's binding and mass count as no value, since so strongly coupled a carrier may well trap itself and hop, which a large polaron's model doesn't describe.", "Holes, at the zone-boundary point k = (0, 0, 0.5): the conductivity mass is 3.5, and α uses ⟨√m⟩² = 3.6. Summed over the polar modes, α is 8.21, and with a mean phonon of 66 meV the length √(ħ/2mω) is 4.0 Å. The polaron is bound by 664 meV, and its mass is 180. The polaron's binding and mass count as no value, since so strongly coupled a carrier may well trap itself and hop, which a large polaron's model doesn't describe. Another valley at a point near k = (0.42, 0.42, 0.03), 0.14 eV further from the gap, is left out."]}, "run_times": {"this_property": ["r²SCAN DFPT Γ-point phonons, permittivity and Born charges with their ground state (11 atoms, 75 k-points, further k-points of its own for the field's response): 21 s on 16 vCPUs (Intel Xeon).", "r²SCAN single point with band energies, 5 runs (11 atoms, 75 k-points): from 5 s (bands at 15 k-points) to 28 s (bands at 105 k-points) on 4 vCPUs (Intel Xeon), summing to 72 s.", "Together these used 10 vCPU-minutes."]}}